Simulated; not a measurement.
{"step": "CH3Cl* → CH3* + Cl*", "face": "Rh(100)", "about": "Part of a network of reactions for the thermal atomic layer deposition of Rh on itself. The slab was cut from the crystal at rev-vdW-DF2's lattice (a = 3.811 Å), and is 7.6 Å thick, with its lowest 60% of atoms held. In rev-vdW-DF2 its surface energy is 14% above that of the lowest face that was tried, (111). In rev-vdW-DF2's tests of this slab with Cl, CO and an adatom, a finer k-mesh than the energies' moved an energy of adsorption by up to 0.01 eV (0.6%), a wider cell (where the site was the same) by 0.007 eV (0.4%), and more held layers by 0.02 eV (1.1%), where the percentages are of those energies' mean size.", "method": "Plane-wave PAW DFT in our DFT code. rev-vdW-DF2 made the structures and vibrations, from starts that learned potentials proposed, and r²SCAN+rVV10, optB88-vdW and RPBE are single points on those structures. optB88-vdW is close kin to rev-vdW-DF2, so their agreement shows little, and RPBE has no dispersion, so it binds large fragments too weakly. A star marks what is adsorbed. Each fragment is alone in its cell on a clean face, where a film that grows is crowded and rough. Energies are electronic, with no zero-point energy unless they say so. The slab is Rh80, with its lowest 48 atoms held, in a cell of 1.16 nm² by 25 Å, with a dipole correction. Its k-mesh is 2×2 shifted for structures and 3×3 for energies, which are extrapolated from a Gaussian smearing of 0.2 eV. Each energy had a search for lower electronic states. rev-vdW-DF2's also tested for a magnet, and the other methods have spin only where it found one. Wavenumbers are with the slab held still, so by the reduced mass the stretch of a bond to one of its atoms is too low, by up to about half where that atom is much the lighter. Reactants and products are each at their lowest found, and apart, from runs that aren't among those timed here. Free molecules and solids were relaxed in rev-vdW-DF2 too, in cells and meshes of their own, and each method has one cutoff for them and the slab. Atoms count as bonded within 1.22 times the sum of their covalent radii plus 0.1 Å, and hollows of different stacking aren't told apart.", "search": "The learned potential PET-MAD began 18 scans and 40 guesses with the bonds half made, and refined the lowest, which it also tried at 24 other places. Another learned potential climbed from 32 copies of the lowest tops. DFT tried 5 of the lowest paths, and a lower one may exist. Moves between sites and conformers are taken to be faster than the step. One calculator jumped between all these structures, which is the likely cause of any warning on its trajectory's energy.", "known_errors": ["Against 15 barriers of small molecules on Ru, Rh, Ir and NiAl, derived from measurements (three are those of functionals that match molecular beams, one of them RPBE), the mean absolute error was 0.41 eV (46% of the mean size) in rev-vdW-DF2, 0.50 (55%) in r²SCAN+rVV10, 0.35 (39%) in optB88-vdW and 0.16 (18%) in RPBE. On average rev-vdW-DF2 put the 7 from the gas 0.56 eV (77%) too low, the 5 splittings on the surface 0.29 eV (31%) too low and the 3 recombinations 0.28 eV (22%) too high. In rev-vdW-DF2, 29 differences between them of over 0.2 eV (0.87 on average) were 58% off, and 86% had the right sign. So rev-vdW-DF2 missed our pass mark (0.2 eV and 25%, with differences under 50% off and 85% right in sign). RPBE met it. Trends between faces are barely tested. No measured case had a halogen, a precursor or a large ligand, or was on Mo or a silicide.", "A random 162 steps were searched again on PET-MAD alone, about three times as hard and from another seed. In rev-vdW-DF2 its top was over 0.1 eV lower (about 14% of a typical barrier) in 24, and that much higher in 11. Only 10 of the lower ones were converged saddles that lead to the products, and those were at most 0.5 eV lower.", "As a test of the program alone, VASP made r²SCAN+rVV10 single points on the same structures for 1099 steps of smaller fragments without spin. Its barriers differed from our DFT code's by a mean 0.004 eV (0.6% of their mean size), and by at most 0.03."], "outcome": "The top is a saddle that was converged on DFT's forces, with a negative curvature along its mode. DFT relaxations from its two sides gave the structures before and after it. Those could stop at 0.05 eV/Å, so either may be a shelf and no true minimum.", "top_above_the_reactants_eV": {"rev-vdW-DF2": 0.65, "r²SCAN+rVV10": 0.65, "optB88-vdW": 0.68, "RPBE": 0.88, "range": "0.23 eV, 32% of their mean size (0.03 eV without RPBE)"}, "top_above_the_free_molecule_eV": {"rev-vdW-DF2": 0.0, "r²SCAN+rVV10": -0.16, "optB88-vdW": 0.0, "RPBE": 0.87, "range": "1.03 eV, 400% of their mean size (0.16 eV without RPBE)", "signs": "differ, but only by RPBE's"}, "reaction_energy_eV": {"rev-vdW-DF2": -1.5, "r²SCAN+rVV10": -1.79, "optB88-vdW": -1.41, "RPBE": -1.1, "range": "0.69 eV, 48% of their mean size (0.38 eV without RPBE)", "signs": "agree"}, "rates": {"about": "By transition-state theory, at kT/h over the highest in free energy of the top and the two sides, with no tunnelling, diffusion or count of equivalent paths. Where two fragments meet, a constant is per site, and is to be multiplied by both coverages. The adsorbate's atoms vibrate harmonically on a rigid slab, with imaginary modes and those under 50 cm⁻¹ raised to that, which understates the entropy of what is loosely bound.", "°C": [200, 300, 400], "forward": {"rev-vdW-DF2_zero_point_change_to_the_top_eV": -0.1, "rev-vdW-DF2_prefactor_over_the_top_at_300_°C_per_s": "8.0e+12", "log10_rate_constant_per_s": {"rev-vdW-DF2": [7.0, 8.1, 8.9], "r²SCAN+rVV10": [7.0, 8.1, 8.9], "optB88-vdW": [6.6, 7.8, 8.6], "RPBE": [4.5, 6.1, 7.2], "range": [2.5, 2.0, 1.7], "range_without_RPBE": [0.4, 0.3, 0.3]}}, "backward": {"rev-vdW-DF2_zero_point_change_to_the_top_eV": 0.0, "rev-vdW-DF2_prefactor_over_the_top_at_300_°C_per_s": "9.3e+13", "log10_rate_constant_per_s": {"rev-vdW-DF2": [-9.0, -4.9, -2.1], "r²SCAN+rVV10": [-12.1, -7.5, -4.2], "optB88-vdW": [-8.3, -4.4, -1.6], "RPBE": [-7.2, -3.4, -0.8], "range": [4.9, 4.1, 3.4], "range_without_RPBE": [3.8, 3.1, 2.6]}}, "from_the_gas": {"about": "Of an ideal gas that is trapped at every collision, and then either leaves or takes this step, on 15 sites a nm².", "collisions_per_site_and_s_at_10_Pa": [11000.0, 10000.0, 9500.0], "log10_chance_per_collision": {"rev-vdW-DF2": [-1.7, -1.6, -1.5], "r²SCAN+rVV10": [-0.3, -0.4, -0.5], "optB88-vdW": [-1.7, -1.6, -1.5], "RPBE": [-11.0, -9.3, -8.0], "range": [10.7, 8.9, 7.5], "range_without_RPBE": [1.4, 1.2, 1.0]}}}, "in_rev-vdW-DF2": {"apart": {"CH3Cl*": "Cl to 1 Rh", "CH3*": "C to 2 Rh; H to 1 Rh", "Cl*": "Cl to 4 Rh"}, "along_the_path": {"before": {"eV_against_the_top_on_the_structures_mesh": -0.61, "parting_C1–Cl5_Å": 1.82, "bonded": "Cl to 1 Rh"}, "top": {"eV_against_the_top_on_the_structures_mesh": 0.0, "parting_C1–Cl5_Å": 2.31, "bonded": "Cl to 4 Rh"}, "after": {"eV_against_the_top_on_the_structures_mesh": -1.82, "parting_C1–Cl5_Å": 3.18, "bonded": "C to 1 Rh; Cl to 4 Rh"}}, "at_the_top": {"bonds_to_the_slab_Å": {"Cl5–Rh(s)": [2.47, 2.55, 2.56, 2.63]}, "own_bonds_Å": {"C1–H2": 1.09, "C1–H3": 1.09, "C1–H4": 1.09}, "bader_charge_e": -0.19, "bader_charges_e": {"C1": -0.07, "H2": 0.07, "H3": 0.07, "H4": 0.07, "Cl5": -0.33}, "work_function_eV": {"clean": 5.37, "with_it": 4.83}, "d_band_centre_of_the_bonded_atoms_when_clean_eV": -1.69, "largest_move_of_a_slab_atom_Å": 0.08, "wavenumbers_cm-1": "287i 40 63 86 98 153 183 521 658 959 1357 1358 2980 3131 3176", "structure_Å": "C1 0.00 0.00 3.02; H2 0.62 0.70 2.45; H3 0.51 -0.85 3.47; H4 -0.84 0.43 3.56; Cl5 -1.34 -1.32 1.67; Rh(s) -2.81 -0.01 0.03; Rh(s) -2.79 -2.75 0.01; Rh(s) -0.03 0.01 0.05; Rh(s) -0.04 -2.78 0.03"}}, "notes": ["No barrier was sought between the gas and its adsorbed state."], "run_times": ["a search for a fragment's poses with the learned potential PET-MAD (85 atoms): 277 s on 16 vCPUs (Intel Xeon).", "a search for a step's saddles with the learned potential PET-MAD (85 atoms): 1,465 s on 16 vCPUs (AMD EPYC).", "rev-vdW-DF2 search for a saddle and its ends in our DFT code, with the learned potential PET-MAD choosing the steps, 2 runs (85 atoms): 1,304 to 2,260 s each on 16 vCPUs (AMD EPYC, Intel Xeon).", "rev-vdW-DF2 relaxation of a slab in our DFT code (80 atoms): 67 s on 16 vCPUs (Intel Xeon).", "rev-vdW-DF2 single point on a slab in our DFT code, with a search for lower electronic states, 3 runs (80 to 85 atoms): 36 to 509 s each on 16 vCPUs (AMD EPYC).", "r²SCAN+rVV10 single point on a slab in our DFT code, with a search for lower electronic states, 2 runs (80 to 85 atoms): 157 to 404 s each on 16 vCPUs (AMD EPYC, Intel Xeon).", "optB88-vdW single point on a slab in our DFT code, with a search for lower electronic states, 2 runs (80 to 85 atoms): 129 to 199 s each on 16 vCPUs (Intel Xeon).", "RPBE single point on a slab in our DFT code, with a search for lower electronic states, 2 runs (80 to 85 atoms): 88 to 153 s each on 16 vCPUs (Intel Xeon).", "searches for saddles and their ends with a learned potential, and not DFT (85 atoms): 21 s on one shared H100.", "rev-vdW-DF2 force constants of an adsorbate by finite differences in our DFT code (85 atoms): 1,785 s on 16 vCPUs (Intel Xeon)."]}